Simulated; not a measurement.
{"formula": "C28H46Li2N4", "space_group": "P-1", "property": "spin–orbit splittings at the band edges", "method": {"name": "r²SCAN with spin–orbit coupling", "program": "dft", "known_error": "In our tests on 11 semiconductors with no atom heavier than tellurium, r²SCAN's split-off energies were typically 5% under the measured ones (in Carrier and Wei, arXiv:cond-mat/0403409), while its gaps are usually too narrow, and its spin splittings have had only one test against measurement (Sakano et al., arXiv:1205.3005)."}, "notes": ["The bands, and so the gap, were made self-consistent with spin–orbit coupling, with no atom moved.", "The crystal has an inversion, which with time reversal keeps every level twofold, so no band's spins are split.", "Coordinates of k are in the reciprocal axes of the conventional cell."], "caution": "The crystal's structure or ground state is in some doubt; see the notes after the results.", "structure": {"cell": {"a": 8.477, "b": 8.877, "c": 9.935, "alpha": 101.95, "beta": 98.23, "gamma": 109.93}, "sites": [["Li", "2i", 0.1712, 0.436, 0.3305], ["C", "2i", 0.0008, 0.1032, 0.3564], ["C", "2i", 0.0455, 0.4656, 0.6792], ["C", "2i", 0.074, 0.5243, 0.558], ["C", "2i", 0.1123, 0.6669, 0.3258], ["C", "2i", 0.1451, 0.3743, 0.0122], ["C", "2i", 0.1966, 0.1769, 0.1243], ["C", "2i", 0.2373, 0.6272, 0.5443], ["C", "2i", 0.2528, 0.7122, 0.4356], ["C", "2i", 0.2546, 0.1446, 0.2632], ["C", "2i", 0.2814, 0.2348, 0.5134], ["C", "2i", 0.353, 0.8677, 0.9138], ["C", "2i", 0.4072, 0.875, 0.0551], ["C", "2i", 0.4224, 0.4475, 0.1622], ["C", "2i", 0.446, 0.9931, 0.8588], ["N", "2i", 0.1805, 0.213, 0.3735], ["N", "2i", 0.2367, 0.355, 0.1393], ["H", "2i", -0.0091, 0.9774, 0.361], ["H", "2i", 0.0064, 0.3089, -0.0017], ["H", "2i", 0.0524, 0.8448, 0.5603], ["H", "2i", 0.0769, 0.9074, 0.7453], ["H", "2i", 0.0566, 0.1135, 0.0869], ["H", "2i", 0.1202, 0.7284, 0.2419], ["H", "2i", 0.1562, 0.4995, 0.7657], ["H", "2i", 0.1712, 0.5058, 0.0229], ["H", "2i", 0.183, 0.3238, 0.9166], ["H", "2i", 0.22, 0.0097, 0.2476], ["H", "2i", 0.225, 0.287, 0.5941], ["H", "2i", 0.255, 0.1253, 0.0436], ["H", "2i", 0.2387, 0.7646, 0.8465], ["H", "2i", 0.2839, 0.1156, 0.5275], ["H", "2i", 0.3477, 0.6622, 0.6311], ["H", "2i", 0.3742, 0.8107, 0.4406], ["H", "2i", 0.3345, 0.7784, 0.0991], ["H", "2i", 0.3949, 0.2025, 0.2986], ["H", "2i", 0.4138, 0.3208, 0.5266], ["H", "2i", 0.4043, 0.9865, 0.7485], ["H", "2i", 0.4471, 0.5784, 0.1698], ["H", "2i", 0.4744, 0.3979, 0.0757], ["H", "2i", 0.4916, 0.4417, 0.2611]], "relaxed_in": "r²SCAN+rVV10", "starting_structure": "a measured one from the Crystallography Open Database"}, "values": {"r²SCAN_gap_without_the_coupling_eV": 0.65, "r²SCAN_gap_with_the_coupling_eV": 0.65, "valence_top_at": "near k = (−0.5, 0.08, 0.25)", "conduction_bottom_at": "zone-boundary point k = (0.5, −0.5, 0)", "valence_spin_splitting_meV": 0, "valence_spin_splitting_coefficient_α_eV_Å": 0, "conduction_spin_splitting_meV": 0, "conduction_spin_splitting_coefficient_α_eV_Å": 0}, "ground_state": {"method": "r²SCAN+rVV10", "program": "dft", "energy_above_hull_meV_per_atom": 146, "magnetic_order": "none"}, "notes_on_the_results": {"notes": ["Without the coupling, neither edge is a threefold level that lies clear of the other bands, so no split-off energy is given.", "The remaining notes are on the crystal's structure and ground state.", "Its volume ends 6% smaller than in the measured structure from which it began. The calculation leaves out thermal and zero-point expansion.", "In our tests on crystals of molecules, so narrow a gap in r²SCAN+rVV10 was typically 25 to 40% narrower than HSE06's, which may itself be too narrow."]}, "run_times": {"this_property": ["r²SCAN single point, 2 runs (80 atoms): 15 s (18 k-points) and 65 s (64 k-points) on 16 vCPUs (Intel Xeon).", "r²SCAN single point with band energies, 2 runs (80 atoms, 48 k-points): 42 s (bands at 154 k-points) and 68 s (bands at 77 k-points) on 16 vCPUs (Intel Xeon).", "r²SCAN+SOC single point with band energies (80 atoms, 36 k-points, with a search for the band edges over many further k-points): 93 s on 16 vCPUs (Intel Xeon).", "Together these used 75 vCPU-minutes."]}}